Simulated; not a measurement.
{"formula": "RuBrCl6", "space_group": "C2/c", "property": "magnetic ordering temperature, exchange couplings and magnons", "method": {"name": "r²SCAN+rVV10 fit to collinear orders' energies, with a classical Monte Carlo", "program": "The DFT code and UppASD 6.0.2", "known_error": "On insulators in our tests, it came within a quarter of the measured ordering temperature for 8 of 17, and was mostly too high."}, "notes": ["The couplings are from the energies of collinear orders, with the relaxed crystal held. 14 runs were made, in cells of up to 32 atoms. The k-meshes have 24 to 48 points.", "The magnons are from linear spin-wave theory without anisotropy.", "The Curie–Weiss temperature is much rougher than an ordering temperature, and can have the wrong sign where couplings compete.", "A coupling's neighbours are the number of such pairs that an atom of its first site has, on average.", "With the same couplings, quantum spins S would have mean-field and Curie–Weiss temperatures (S + 1)/S times as large as these classical ones.", "The remaining notes are on the crystal's structure and ground state.", "Without a U, the gap in r²SCAN+rVV10 of a compound with moments on an open d shell can be several times too narrow.", "r²SCAN+rVV10 can choose the wrong magnetic order, or give one to a crystal that really has none."], "caution": "The crystal's structure or ground state is in some doubt; see the notes after the results.", "values": {"neel_temperature_K": 32, "mean_field_temperature_K": 47, "curie_weiss_temperature_K": -46, "model_keeps_the_order": true, "magnon_bandwidth_meV": 8.1, "fastest_magnon_speed_km_per_s": 5.9, "slowest_magnon_speed_km_per_s": 2.4, "mean_spins_with_what_they_induce_μB": {"Ru": 3.0}, "chief_couplings": [{"pair": "Ru–Ru", "distance_Å": 6.36, "neighbours": 2, "spins": "opposed", "J_meV": -0.84}, {"pair": "Ru–Ru", "distance_Å": 6.65, "neighbours": 2, "spins": "opposed", "J_meV": -3.14}, {"pair": "Ru–Ru", "distance_Å": 6.65, "neighbours": 2, "spins": "opposed", "J_meV": -1.93}, {"pair": "Ru–Ru", "distance_Å": 6.8, "neighbours": 4, "spins": "parallel", "J_meV": 0.02}, {"pair": "Ru–Ru", "distance_Å": 7.75, "neighbours": 2, "spins": "opposed", "J_meV": -0.08}]}, "structure": {"cell": {"a": 9.822, "b": 8.967, "c": 10.231, "beta": 101.3}, "sites": [["Ru", "4c", 0.25, 0.25, 0], ["Br", "4e", 0, 0.5026, 0.25], ["Cl", "8f", 0.0376, 0.1836, 0.0381], ["Cl", "8f", 0.1706, 0.4984, 0.9517], ["Cl", "8f", 0.1843, 0.1787, 0.7845]], "relaxed_in": "r²SCAN+rVV10", "starting_structure": "a calculated one from the Alexandria database"}, "ground_state": {"method": "r²SCAN+rVV10", "program": "dft", "energy_above_hull_meV_per_atom": 42, "magnetic_order": "antiferromagnetic"}, "notes_on_the_results": {"notes": ["They are fitted to E = −Σ J e·e over pairs of unit vectors, so a positive J favours parallel spins. There are 6 couplings, out to 9.0 Å, which take in those of longer bonds. Of the couplings, 1 is too small to tell from none, and taken as none. The fit misses the energies by 0.02 meV per spin, where those energies span 12 meV per spin.", "All of one atom's couplings add up to: Ru +12.1 meV. In such a sum each counts as positive where it favours this order. In the model, parallel spins lie 12 meV per spin above this order, with the structure held.", "In the model this order is stable against every small turn, so no spiral, canting or other order lies lower.", "The remaining notes are on the crystal's structure and ground state.", "The ground state leaves out spin–orbit coupling, which is strong on Ru, and can change or remove the moments, and with them the order and any gap."]}, "run_times": {"this_property": ["r²SCAN+rVV10 single point, 14 runs (spin-polarised): from 11 s (16 atoms, 48 k-points) to 48 s (32 atoms, 30 k-points) on 16 vCPUs (Intel Xeon), summing to 7.3 min.", "UppASD, classical Heisenberg Monte Carlo temperature scan with the model's ground state and spin waves (4 spins and 24 couplings per cell, supercells of some thousands of spins): 17 s on 16 vCPUs (Intel Xeon).", "Together these used 2.0 vCPU-hours."]}}